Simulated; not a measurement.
{"property": "hyperfine couplings of a paramagnetic defect, as ESR and ENDOR would see them", "host": "orthorhombic Si₂N₂O", "formula": "Si2N2O", "defect": "F on a site of O next to a vacancy of N", "symbol": "F_O–v_N", "charge": -1, "spin_S": "1/2", "method": "Every coupling is calculated by DFT, and not measured, in the plane-wave PAW program VASP 6.6.1 (a patched build), with the tensors as in Szász, Hornos, Marsman and Gali (Phys. Rev. B 88, 075202). Each is under its method's name: the screened hybrid HSE06; DD-PBE0, an unscreened hybrid with a share of 1/ε∞ = 0.311 of exact exchange (with ε∞ from r²SCAN in our DFT code); the meta-GGA r²SCAN; or the GGA PBEsol. With less exact exchange a trapped carrier tends to spread further. The cell has 160 sites, on r²SCAN's lattice from our DFT code, with the Γ point alone, a cutoff of 400 eV and the PAW files F, N, O and Si_GW. The starting structure and the spin came from an earlier search over sites, shapes and spins, in r²SCAN and HSE06 in our DFT code. HSE06 relaxed it at that spin, aiming at forces under 0.05 eV/Å. Each method was then made self-consistent at that one structure and spin, from HSE06's orbitals. The contact term includes VASP's perturbative term for the core's polarisation at F, N and O, which VASP finds with a GGA's potential in every method. It leaves out the frozen core's polarisation at Si. The calculation is scalar-relativistic, with no spin–orbit coupling, and so has no g shift and no orbital term. It has no vibrations either. Nuclear spins, moments and abundances are from EasySpin's table, after Stone (IAEA INDC(NDS)-0658 and 0650).", "lab_check": "For nuclei other than transition-metal guests' own, the method passed its check against 73 measured couplings of 45 centres: HSE06's median error in a coupling's size was 7%, with 65 within 30%. DD-PBE0's was 7%, r²SCAN's 10% and PBEsol's 19%. HSE06's median error in 16 measured quadrupole couplings' sizes was 8%, and 58 of 71 centres had the point group of their source's model. Signs weren't checked, and many of the measured values were read from abstracts or from others' tables. Another 8 measured centres have no finished calculation.", "known_error": "In tests in HSE06 on a few centres, the largest coupling of the atom with the most spin changed by up to 7% in a cell twice as large (5 centres, in SiC, AlN, Si₃N₄ and HfO₂), by up to 3% with a higher cutoff and finer grids (9 centres), and by under 1% when relaxed further (10). In the first two of those tests, weaker couplings changed by up to 11% and 6%. All of those were at the Γ point. For five more centres in smaller cells of InGaZnO₄, In₂O₃ and ZnO, three of them at a mean-value point, the higher cutoff and finer grids changed none by over 4%. In narrower gaps the spin reaches further, and the errors are larger: for Se⁺ in Si, in PBEsol, 512 sites on a mesh changed the nearest Si's coupling by about 20%, and a weaker one by over a factor of two. Each PAW file was tested on a few small radicals or free ions, against all-electron X2C in PySCF in the same functional, with the coupling's operator by our own code. Each isotope below has VASP's error in a for the worst test with s-like spin, and for the worst with pure p or d spin, whose a comes from polarisation alone, where there was such a test. Those errors are percentages of the all-electron HSE06 value, and a positive one lies on the side away from zero. With p or d spin, much of r²SCAN's and PBEsol's difference from HSE06 in a is this error in the core's treatment, so b and the atoms' spins compare the functionals more fairly. The field gradients weren't tested in that way. Quadrupole couplings of B, Zn, Ga, Ge and In may be somewhat off. Searching 61 defects again, with three times the random moves, found a lower state at 7 of their 183 stable charges (4%).", "definitions": "Couplings are for H = S·A·I, with the state's whole spin S, and include the sign of the isotope's magnetic moment. The isotropic part a is the contact term. The axial part b is half of the dipolar principal value of largest size, so an axial tensor has a + 2b along its axis and a − b across it. At g = 2, 28.0 MHz splits a line by 1 mT. Vzz is the electric field gradient's principal value of largest size, and η is |Vxx − Vyy|/|Vzz|. In the methods other than HSE06, b and Vzz are from the principal values whose axes lie nearest to HSE06's. An atom's spin is the net spin, in electrons, of all the space that is nearer to it than to any other atom, so a vacancy's is shared among its neighbours. The parts by angular momentum are those within its PAW sphere, which misses much of a diffuse orbital and can take in some of a neighbour's. Places are in Å from the defect's middle. They and the axes are in the Cartesian frame of the primitive cell below. A small v is a vacancy.", "structure_in_HSE06": {"in_words": "One F lies between the sites, with 1 Si at 1.68 Å. A 3-fold site of N is empty, 3.92 Å from the F. A 2-fold site of O is empty, 1.68 Å from the F. The two empty sites are 2.72 Å apart. Of the host's other atoms, these have drawn together: Si–Si from 3.14 to 2.51 Å.", "atoms_as_element_x_y_z_spin": ["F 0.45 1.64 -0.56 0.02", "Si -0.29 0.18 -0.22 0.29", "Si -0.91 -1.87 1.91 0.13", "Si 2.17 -0.27 -0.24 0.18", "Si -2.07 -2.95 -0.05 0.09"]}, "spin_on_all_atoms_by_element": {"HSE06": {"F": 0.02, "N": 0.2, "O": 0.04, "Si": 0.74}, "DD-PBE0": {"F": 0.02, "N": 0.2, "O": 0.04, "Si": 0.75}, "r²SCAN": {"F": 0.02, "N": 0.2, "O": 0.04, "Si": 0.74}, "PBEsol": {"F": 0.02, "N": 0.21, "O": 0.04, "Si": 0.73}}, "isotopes": {"¹⁹F": {"I": "1/2", "γ/2π_MHz/T": 40.078, "natural_abundance_percent": 100.0, "tests_on_radicals": {"with s-like spin": {"all_electron_a_in_HSE06_MHz": 999, "VASP's_error_percent": {"HSE06": -1, "r²SCAN": 7, "PBEsol": 0}}, "with pure p spin": {"all_electron_a_in_HSE06_MHz": 153, "VASP's_error_percent": {"HSE06": 32, "r²SCAN": 205, "PBEsol": 59}}, "VASP's_error_in_b_in_HSE06_percent": 1}}, "²⁹Si": {"I": "1/2", "γ/2π_MHz/T": -8.465, "natural_abundance_percent": 4.6832, "tests_on_radicals": {"with s-like spin": {"all_electron_a_in_HSE06_MHz": -416, "VASP's_error_percent": {"HSE06": 1, "r²SCAN": -5, "PBEsol": 2}}, "with pure p spin": {"all_electron_a_in_HSE06_MHz": -145, "VASP's_error_percent": {"HSE06": 3, "r²SCAN": -15, "PBEsol": 8}}, "VASP's_error_in_b_in_HSE06_percent": -1}}, "¹⁴N": {"I": "1", "γ/2π_MHz/T": 3.078, "Q_barn": 0.02044, "natural_abundance_percent": 99.632, "tests_on_radicals": {"with s-like spin": {"all_electron_a_in_HSE06_MHz": 127, "VASP's_error_percent": {"HSE06": 2, "r²SCAN": 13, "PBEsol": 5}}, "with pure p spin": {"all_electron_a_in_HSE06_MHz": 26.2, "VASP's_error_percent": {"HSE06": 6, "r²SCAN": 67, "PBEsol": 22}}, "VASP's_error_in_b_in_HSE06_percent": 3}}, "¹⁷O": {"I": "5/2", "γ/2π_MHz/T": -5.774, "Q_barn": -0.0256, "natural_abundance_percent": 0.038, "tests_on_radicals": {"with s-like spin": {"all_electron_a_in_HSE06_MHz": -275, "VASP's_error_percent": {"HSE06": 3, "r²SCAN": 15, "PBEsol": 6}}, "with pure p spin": {"all_electron_a_in_HSE06_MHz": -58.8, "VASP's_error_percent": {"HSE06": 5, "r²SCAN": 69, "PBEsol": 19}}, "VASP's_error_in_b_in_HSE06_percent": 2}}}, "about_the_shells": "No symmetry was imposed on the runs. The approximate point group has those of the crystal's operations that keep the nearby atoms within 0.07 Å (0.2 Å in a flexible network, if its bonds match), and the main spins and their couplings within 15%, in HSE06 or on a mesh if one was run. Spins and tensors are averaged over it, since the supercell and its k-point often have less symmetry than the defect. Where they split like nuclei by more than that, the group found is too low. A shell is the nuclei of one element that lie about as far from the defect's middle and whose principal values match within about 5% of the largest, by symmetry or by chance. Its values are their mean, and its place, neighbours and axis are those of one of them. Only the defect's own atoms, those with the most spin and the most strongly coupled are given, and none that lies nearly as close to the defect's image in the next cell. The values are for one frozen structure, whose spin can be gathered on fewer atoms than ESR finds. A real centre that hops or tunnels between like distortions shows their average, and one on another of the host's sites may differ.", "approximate_point_group": "C1", "shells": [{"nucleus": "¹⁹F", "count": 1, "role": "the defect's own", "place_Å": "0.45 1.64 -0.56", "from_the_nearest_atom_with_the_most_spin_Å": 1.68, "neighbours": "1 Si at 1.68 Å", "spin_on_each_atom": {"HSE06": 0.018, "DD-PBE0": 0.018, "r²SCAN": 0.018, "PBEsol": 0.019}, "spin_in_its_sphere_in_HSE06": {"s": 0.001, "p": 0.006}, "isotropic_a_MHz": {"HSE06": 98.2, "DD-PBE0": 99.8, "r²SCAN": 103, "PBEsol": 95.1}, "core's_part_of_a_in_HSE06_MHz": -8.89, "axial_b_MHz": {"HSE06": 23.8, "DD-PBE0": 24.1, "r²SCAN": 25.7, "PBEsol": 23.2}, "principal_values_in_HSE06_MHz": [146, 79.2, 69.6], "axis_of_b_in_HSE06": "-0.53 0.79 0.29"}, {"nucleus": "²⁹Si", "count": 1, "place_Å": "2.17 -0.27 -0.24", "from_the_nearest_atom_with_the_most_spin_Å": 2.51, "neighbours": "3 N at 1.75 to 1.77 Å and 1 Si at 2.51 Å", "spin_on_each_atom": {"HSE06": 0.183, "DD-PBE0": 0.185, "r²SCAN": 0.182, "PBEsol": 0.172}, "spin_in_its_sphere_in_HSE06": {"s": 0.056, "p": 0.063, "d": 0.003}, "isotropic_a_MHz": {"HSE06": -523, "DD-PBE0": -529, "r²SCAN": -524, "PBEsol": -493}, "axial_b_MHz": {"HSE06": -22.2, "DD-PBE0": -22.8, "r²SCAN": -21.9, "PBEsol": -19.5}, "principal_values_in_HSE06_MHz": [-567, -501, -500], "axis_of_b_in_HSE06": "0.98 -0.20 0.00"}, {"nucleus": "²⁹Si", "count": 1, "role": "the one with the most spin in HSE06", "place_Å": "-0.29 0.18 -0.22", "neighbours": "1 F at 1.68 Å, 2 N at 1.82 Å and 1 Si at 2.51 Å", "spin_on_each_atom": {"HSE06": 0.294, "DD-PBE0": 0.298, "r²SCAN": 0.289, "PBEsol": 0.279}, "spin_in_its_sphere_in_HSE06": {"s": 0.029, "p": 0.067, "d": 0.023}, "isotropic_a_MHz": {"HSE06": -260, "DD-PBE0": -258, "r²SCAN": -269, "PBEsol": -276}, "axial_b_MHz": {"HSE06": -28.9, "DD-PBE0": -29.7, "r²SCAN": -29.0, "PBEsol": -25.2}, "principal_values_in_HSE06_MHz": [-318, -236, -226], "axis_of_b_in_HSE06": "-0.29 -0.66 0.69"}, {"nucleus": "²⁹Si", "count": 1, "place_Å": "-2.07 -2.95 -0.05", "from_the_nearest_atom_with_the_most_spin_Å": 3.6, "neighbours": "1 O at 1.64 Å, 2 N at 1.74 to 1.76 Å and 1 Si at 2.52 Å", "spin_on_each_atom": {"HSE06": 0.092, "DD-PBE0": 0.092, "r²SCAN": 0.093, "PBEsol": 0.091}, "spin_in_its_sphere_in_HSE06": {"s": 0.027, "p": 0.031, "d": 0.003}, "isotropic_a_MHz": {"HSE06": -254, "DD-PBE0": -252, "r²SCAN": -263, "PBEsol": -257}, "axial_b_MHz": {"HSE06": -11.0, "DD-PBE0": -11.2, "r²SCAN": -11.2, "PBEsol": -10.2}, "principal_values_in_HSE06_MHz": [-276, -243, -242], "axis_of_b_in_HSE06": "0.44 0.59 0.68"}, {"nucleus": "²⁹Si", "count": 1, "place_Å": "-0.91 -1.87 1.91", "from_the_nearest_atom_with_the_most_spin_Å": 3.01, "neighbours": "1 O at 1.66 Å, 2 N at 1.78 to 1.81 Å and 1 Si at 2.52 Å", "spin_on_each_atom": {"HSE06": 0.13, "DD-PBE0": 0.129, "r²SCAN": 0.131, "PBEsol": 0.132}, "spin_in_its_sphere_in_HSE06": {"s": -0.002, "p": 0.017, "d": 0.019}, "isotropic_a_MHz": {"HSE06": 27.0, "DD-PBE0": 35.3, "r²SCAN": 14.9, "PBEsol": -9.6}, "axial_b_MHz": {"HSE06": -9.54, "DD-PBE0": -9.5, "r²SCAN": -10.0, "PBEsol": -9.33}, "principal_values_in_HSE06_MHz": [38.4, 34.7, 7.93], "axis_of_b_in_HSE06": "0.40 0.81 -0.42"}, {"nucleus": "²⁹Si", "count": 1, "place_Å": "-2.13 2.54 -0.21", "from_the_nearest_atom_with_the_most_spin_Å": 2.99, "neighbours": "1 O at 1.63 Å and 3 N at 1.72 to 1.73 Å", "spin_on_each_atom": {"HSE06": 0.012, "DD-PBE0": 0.012, "r²SCAN": 0.013, "PBEsol": 0.013}, "spin_in_its_sphere_in_HSE06": {"s": 0.003, "p": 0.005, "d": 0.002}, "isotropic_a_MHz": {"HSE06": -33.0, "DD-PBE0": -32.5, "r²SCAN": -34.9, "PBEsol": -34.6}, "axial_b_MHz": {"HSE06": -1.99, "DD-PBE0": -1.99, "r²SCAN": -2.08, "PBEsol": -1.93}, "principal_values_in_HSE06_MHz": [-36.9, -31.0, -30.9], "axis_of_b_in_HSE06": "0.09 0.72 -0.69"}, {"nucleus": "¹⁴N", "count": 1, "place_Å": "-1.72 1.04 0.53", "from_the_nearest_atom_with_the_most_spin_Å": 1.82, "neighbours": "3 Si at 1.69 to 1.82 Å", "spin_on_each_atom": {"HSE06": 0.052, "DD-PBE0": 0.053, "r²SCAN": 0.051, "PBEsol": 0.05}, "spin_in_its_sphere_in_HSE06": {"s": 0.009, "p": 0.024}, "isotropic_a_MHz": {"HSE06": 28.0, "DD-PBE0": 28.6, "r²SCAN": 29.4, "PBEsol": 25.1}, "core's_part_of_a_in_HSE06_MHz": -1.33, "axial_b_MHz": {"HSE06": 2.09, "DD-PBE0": 2.12, "r²SCAN": 2.12, "PBEsol": 1.92}, "principal_values_in_HSE06_MHz": [32.1, 26.1, 25.7], "axis_of_b_in_HSE06": "-0.65 0.76 0.07", "quadrupole_coupling_eQVzz/h_MHz": {"HSE06": -2.03, "DD-PBE0": -2.04, "r²SCAN": -1.94, "PBEsol": -1.89}, "η_in_HSE06": 0.26}, {"nucleus": "¹⁷O", "count": 1, "place_Å": "-3.67 -2.62 0.07", "from_the_nearest_atom_with_the_most_spin_Å": 4.39, "neighbours": "2 Si at 1.63 to 1.64 Å", "spin_on_each_atom": {"HSE06": 0.009, "DD-PBE0": 0.009, "r²SCAN": 0.009, "PBEsol": 0.01}, "spin_in_its_sphere_in_HSE06": {"s": 0.002, "p": 0.004}, "isotropic_a_MHz": {"HSE06": -20.4, "DD-PBE0": -20.1, "r²SCAN": -21.5, "PBEsol": -22.2}, "core's_part_of_a_in_HSE06_MHz": 0.37, "axial_b_MHz": {"HSE06": -1.16, "DD-PBE0": -1.16, "r²SCAN": -1.19, "PBEsol": -1.15}, "principal_values_in_HSE06_MHz": [-22.8, -19.4, -19.2], "axis_of_b_in_HSE06": "0.86 0.25 0.44", "quadrupole_coupling_eQVzz/h_MHz": {"HSE06": -5.67, "DD-PBE0": -5.71, "r²SCAN": -5.42, "PBEsol": -5.34}, "η_in_HSE06": 0.01}], "agreement_between_methods": {"about": "Each is against HSE06. The overlap is 1 − Σ|s − s′|/Σ(|s| + |s′|) over all atoms, and is 1 where their spins are the same. The counts and the mean are over the shells above that have a principal value of 5 MHz or more in HSE06, and the mean is of the changes' sizes, in the principal value whose axis lies nearest to that of HSE06's largest.", "DD-PBE0": {"overlap_of_the_atoms'_spins": 0.99, "shells_with_the_same_sign_of_a": "8 of 8", "same_strongest_shell": true, "mean_change_in_the_largest_principal_value_percent": 4}, "r²SCAN": {"overlap_of_the_atoms'_spins": 0.99, "shells_with_the_same_sign_of_a": "8 of 8", "same_strongest_shell": true, "mean_change_in_the_largest_principal_value_percent": 7}, "PBEsol": {"overlap_of_the_atoms'_spins": 0.97, "shells_with_the_same_sign_of_a": "7 of 8", "same_strongest_shell": true, "mean_change_in_the_largest_principal_value_percent": 17}}, "host_crystal": {"space_group": "Cmc2_1", "primitive_cell_Å": ["0.0000 0.0000 4.8559", "4.4423 2.7505 0.0000", "-4.4423 2.7505 0.0000"], "supercell_matrix": [[-2, 2, 1], [-2, -2, -1], [0, -2, 1]], "nearest_image_Å": 13.5}, "run_times": ["a rough start in PBEsol or PBEsol+U, an HSE06 relaxation, and the couplings in HSE06 and then in the three other methods, in VASP (159 atoms): 3,159 s on 16 vCPUs (Intel Xeon)."]}